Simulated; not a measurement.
{"what": "Modifying a surface, as before an etch: added Cl, on bare ZrN(100)", "coverage": "2 Cl atoms in the cell, which is 2.4 per nm², or 1/4 for each (1×1) cell of the unreconstructed face", "series": "The coverage changes, through 1, 2, 4, 6, 8, 12 and 16 in the cell.", "method": "Plane-wave PAW DFT in our DFT code, with a smooth cutoff centred on 570 eV, a shifted 4×4 mesh, a dipole correction, and Gaussian smearing of 0.2 eV, extrapolated to zero. Slabs and gases were relaxed in r²SCAN+rVV10. RPBE and rev-vdW-DF2 are single points on the r²SCAN+rVV10 structures and lattice, and of those only rev-vdW-DF2 has dispersion. The cell keeps the untreated lattice, so a modified layer can be strained. Energies have no zero-point, thermal or spin–orbit terms, and none is a barrier. Each slab's energy had a search for lower electronic states, spin-polarised ones included. Each gas is the lowest of a few shapes, in each functional's own lowest spin, which needn't be the measured ground state.", "starting_surface": "Zr₃₂N₃₂, over 83.8 Å². The slab was cut from the bulk crystal, with 4 atomic layers. The lowest 2 are held at the bulk's places.", "search": "Basin hopping with short anneals, on the learned potentials PET-MAD-XS and PET-MAD-S (1.6), which have no spin, tried 7,184 structures, with the added atoms on the surface, in its bonds and beneath it. The lowest structures with other added elements were also tried here, first on a learned potential. The surface's own atoms could move, but none was added or lost. A structure didn't count if a molecule had come off, if two like added atoms had bonded, if one lay among the held atoms, or if it stood over 6 Å above the starting top. DFT calculated 8 of them and relaxed 4, with PET-MAD-S choosing the optimiser's steps. DFT ranked them without spin, apart from the few that had a search for lower states. The lowest in this cell needn't be the real surface's form, nor one that it can reach.", "known_errors": "This surface's values haven't been checked against measurements. On elemental metals, r²SCAN+rVV10 overbound 14 measured adatoms by a mean 12% of their bonds (0.41 eV), and RPBE erred by 5%. Against nine measured enthalpies of reactions among main-group gases, the bare electronic energies were off by a mean 2% (0.16 eV) in r²SCAN+rVV10, 8% in RPBE, 5% in rev-vdW-DF2 and 2% in HSE06. Against four of tungsten's fluorides, which also lack spin–orbit coupling, r²SCAN+rVV10 overbound by a mean 7% (0.9 eV). Removal energies haven't been checked against measurements, and aren't etch rates. They can jump by several eV between coverages, with how well the hole heals. Of about 1,600 whose remaining atoms another calculation also reached, a fifth were over 10% lower with the rest in its lowest known form. RPBE's removal energies can be far below the others'. In one test each on Si, TiN and HfO₂, relaxing the slabs in RPBE at its own volume raised them by 1, 5 and 19% (up to 0.65 eV), which closed under a fifth of that difference. A second search, twice as hard and from another seed, ended over 0.05 eV a cell above or below the first in 3 of 78 plain overlayers, and in 33 of 76 rebuilt layers. Those 33 differed by a median 3% of the mean reaction energy (0.04 eV), and four by over 10%. On the same structures and one k-point, VASP differed from our DFT code by a mean 0.7% in both 173 reaction energies (0.01 eV) and 100 removal energies (0.03 eV).", "lowest_structure_in_r²SCAN+rVV10": "The added atoms lie on the surface, and break none of its back bonds.", "reaction_energies_eV (negative is downhill)": [{"reaction": "1/2 Cl₂(g) → Cl(surface)", "mean_from_the_starting_surface": {"r²SCAN+rVV10": -3.44, "RPBE": -2.83, "rev-vdW-DF2": -3.06}, "methods_on_its_sign": "they agree", "mean_from_1_to_2_in_the_cell": {"r²SCAN+rVV10": -3.34, "RPBE": -2.71, "rev-vdW-DF2": -2.97}}, {"reaction": "Cl(g) → Cl(surface)", "mean_from_the_starting_surface": {"r²SCAN+rVV10": -4.75, "RPBE": -4.12, "rev-vdW-DF2": -4.48}, "methods_on_its_sign": "they agree"}, {"reaction": "HCl(g) → Cl(surface) + 1/2 H₂(g)", "mean_from_the_starting_surface": {"r²SCAN+rVV10": -2.48, "RPBE": -1.92, "rev-vdW-DF2": -2.2}, "methods_on_its_sign": "they agree"}], "taking_off_an_atom": {"about": "The energy to take one atom of the surface into the gas, alone or with ligands from within 5 Å. PET-MAD-S ranked up to 12 unlike atoms that have enough within that reach, mostly with only their own and the nearest others, and DFT relaxed what the easiest of those left behind. That had no further search, so each value is an upper bound on its reaction's energy in this cell. A lone atom was taken from a modified site. Bonds and moves are net changes, since a like atom can drop into the hole. Only these products were tried.", "from_this_surface": [{"leaves_as": "ZrCl(g)", "its_unpaired_electrons_in_r²SCAN+rVV10": 3, "energy_eV": {"r²SCAN+rVV10": 8.48, "RPBE": 7.42, "rev-vdW-DF2": 8.8}, "methods_on_the_sign": "they agree", "bonds_cut": {"Zr–N": 5}, "its_ligands": "It had 1 of its 1 ligand already.", "atoms_tried": 2, "largest_move_of_the_rest_Å": 0.13}], "from_the_starting_surface": [{"leaves_as": "Zr(g)", "its_unpaired_electrons_in_r²SCAN+rVV10": 4, "energy_eV": {"r²SCAN+rVV10": 8.88, "RPBE": 8.31, "rev-vdW-DF2": 9.48}, "methods_on_the_sign": "they agree", "bonds_cut": {"Zr–N": 5}, "atoms_tried": 1, "largest_move_of_the_rest_Å": 0.18}]}, "the_modified_layer": {"about": "All in r²SCAN+rVV10, as means over each group. For the surface's own atoms, two numbers are the values before and after the modification. Bonds are judged by distance. A back bond joins two of the starting surface's atoms, other than H and terminal groups, and counts as broken once it's 25% longer or another atom has gone into it. ICOHP (more negative for a stronger covalent bond, and not a bond energy) and the bond order ICOBI come from our DFT code's own, still provisional projection, and compare only between bonds of the same elements. Bader's charges are left out where their basins are in doubt. Löwdin's depend on the projection, and show only trends.", "added_atoms": [{"atoms": "2 Cl, bonded to 1 Zr", "height_over_those_Å": 2.45, "Bader_charge_e": -0.73, "Löwdin_charge_e": -0.42, "Cl–Zr": {"length_Å": 2.451, "ICOHP_eV": -4.65, "ICOBI": 0.76}}], "lowest_and_highest_added_atom_over_the_starting_top_Å": [2.53, 2.53], "mean_distance_to_the_nearest_like_added_atom_Å": {"Cl": 6.47}, "the_surface's_atoms": [{"atoms": "2 Zr, bonded to 1 Cl of the added atoms", "rise_Å": 0.22, "Bader_charge_e": [1.99, 2.2], "change_of_Löwdin_charge_e": 0.11, "back_bonds_an_atom": {"before": 5.0, "kept": 5.0}, "kept_back_bonds": {"to": "N", "length_Å": [2.268, 2.314], "ICOHP_eV": [-3.69, -3.27], "ICOBI": [0.581, 0.497]}}], "broken_back_bonds_in_the_cell": 0}, "levels_eV": {"work_function_before_and_after": {"r²SCAN+rVV10": [2.29, 4.48], "RPBE": [2.13, 4.38], "rev-vdW-DF2": [2.72, 4.76]}, "its_change": {"r²SCAN+rVV10": 2.19, "RPBE": 2.26, "rev-vdW-DF2": 2.03}}, "other_structures": {"others_that_r²SCAN+rVV10_relaxed_to_within_0.01_to_0.2_eV_a_cell": 2}, "structure": {"about": "Relaxed in r²SCAN+rVV10, in Cartesian Å, and without its 32 deepest atoms.", "cell": [[9.154, 0.0, 0.0], [0.0, 9.154, 0.0], [0.0, 0.0, 26.0]], "added": ["Cl 2.29 6.86 11.44", "Cl 6.87 2.29 11.44"], "others": ["Zr 2.29 6.87 8.99", "Zr 6.87 2.29 8.99", "N 2.29 0.01 8.85", "N 6.87 4.59 8.85", "N 4.59 6.87 8.85", "N 4.56 2.29 8.85", "N 0.01 2.29 8.85", "N 9.14 6.87 8.85", "N 6.87 9.14 8.85", "N 2.29 4.56 8.85", "Zr 9.15 4.58 8.78", "Zr 9.15 0.00 8.78", "Zr 4.58 4.58 8.78", "Zr 4.58 9.15 8.78", "Zr 2.29 2.29 8.77", "Zr 6.87 6.87 8.77", "N 2.29 6.87 6.65", "N 6.87 2.29 6.65", "N 2.29 2.29 6.64", "N 6.87 6.87 6.64", "N 0.00 0.00 6.62", "N 4.58 4.58 6.62", "N 9.15 4.58 6.62", "N 4.58 0.00 6.62", "Zr 6.87 4.56 6.56", "Zr 6.87 0.02 6.56", "Zr 9.13 2.29 6.56", "Zr 2.29 4.60 6.56", "Zr 4.56 6.87 6.56", "Zr 2.29 9.14 6.56", "Zr 4.60 2.29 6.56", "Zr 0.02 6.87 6.56"]}, "second_search": {"method": "A random sample of series was searched again, twice as hard and from another seed, with the same DFT. The rest of this record is the first search's.", "lowest_structure_in_r²SCAN+rVV10": "The added atoms lie on the surface, and break none of its back bonds.", "mean_energy_of 1/2 Cl₂(g) → Cl(surface), eV": {"r²SCAN+rVV10": -3.44, "RPBE": -2.83, "rev-vdW-DF2": -3.06}, "change_of_the_work_function_eV": {"r²SCAN+rVV10": 2.19, "RPBE": 2.26, "rev-vdW-DF2": 2.03}}, "run_times": ["r²SCAN+rVV10 relaxation of the starting surface in our DFT code, with other functionals' single points (64 atoms): 1,320 s on 16 vCPUs (AMD EPYC).", "r²SCAN+rVV10 relaxations of a gas in our DFT code, with other functionals' single points, 6 runs (1 to 2 atoms): 29 to 1,757 s each on 8 vCPUs (AMD EPYC, Intel Xeon).", "relaxations with the treatment undone, on the learned potential PET-MAD-S (1.6): 21 s on 32 vCPUs (AMD EPYC).", "r²SCAN+rVV10 relaxations of the surfaces that products leave behind, in our DFT code, with other functionals' single points, 2 runs (63 to 64 atoms): 654 to 1,025 s each on 32 vCPUs (Intel Xeon).", "basin hopping on the learned potentials PET-MAD-XS and PET-MAD-S (1.6), 4 runs (66 atoms): 490 to 1,093 s each on 16 vCPUs (AMD EPYC, Intel Xeon).", "r²SCAN+rVV10 relaxations of a coverage's candidates in our DFT code, with other functionals' single points, 2 runs (66 atoms): 1,413 to 2,015 s each on 32 vCPUs (Intel Xeon).", "relaxations with a learned potential, and not DFT (66 atoms): 1 s on one shared H100.", "a look for atoms to remove, on the learned potential PET-MAD-S (1.6): 15 s on 32 vCPUs (AMD EPYC 9755)."]}